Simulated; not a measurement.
{"film": "amorphous Ga₂O₃", "defect": "an oxygen vacancy", "method": "Plane-wave PAW DFT in VASP 6.6.1, with the potentials In_d, Ga_d_GW, Zn, O and H, at 450 eV, in a periodic amorphous cell of about 72 metal atoms, made self-consistent at the one k-point (¼, ¼, ¼). Each run begins with a rough one in PBEsol, which in a charged cell gives a BRMIX warning, as it starts from neutral atoms. Every run is a single point at a structure that r²SCAN relaxed in our DFT code, in a cell that a learned potential had quenched. A defect's structure is a minimum from a search about one site. It needn't be the lowest there, nor its charge the stable one. The cell has one defect for about 100 O, and a uniform background cancels any charge. Its O are matched to the perfect film's by the least movement, which also names any vacant site, and a distance from the defect is from the nearest of that site and its H. r²SCAN and LAK are meta-GGAs, and HSE06 is a screened hybrid. A hyperfine coupling, as ESR or ENDOR sees it, is between the cell's one unpaired electron and a nucleus, with the atoms at rest, scalar relativity and no spin–orbit coupling. It has an isotropic (Fermi contact) part and a dipolar one, and its principal values include both. The core's polarisation is included for O, and left out for the metals. The nuclear g-factors are 5.586 for ¹H, −0.758 for ¹⁷O, 1.231 for ¹¹⁵In, 1.344 for ⁶⁹Ga and 0.350 for ⁶⁷Zn, from PySCF's table. An atom's spin is that within its own sphere, so the atoms' spins add up to less than one, and H's small sphere holds only about 37% of a neutral H atom's. The spread is the share of the atoms over which the spin lies, by the participation ratio of their spins' sizes. The pattern's standard deviation is that in field of all the ESR lines together, resolved splittings included, from the couplings of all the cell's In, Ga and H, taken as those isotopes, over all directions, at a g of 2 and in a much greater field. It isn't one line's width, and where one nucleus gives most of it, ESR may see separate lines. In, Ga and Zn count as bonded to O within 2.65, 2.35 and 2.5 Å, and to H within 2.45, 2.2 and 2.25, and H to O within 1.3.", "film's_making": "The film is modelled by 8 cubic, periodic and stoichiometric cells of 180 atoms, with no surface and no hydrogen of their own. A learned potential cooled each from a melt, at 10 K/ps from 1,900 to 700 K, at no pressure. r²SCAN relaxed the cells to zero pressure, though a cube keeps a shear stress of about 1 GPa, and aged them: it put a vacancy (neutral, and +2) or a proton at each O, or a hydride beside each metal atom, relaxed, undid that and relaxed again, and kept any form that was over 0.04 eV lower with no O–O or metal–metal bond. A wider search can still find lower ones. A sputtered or ALD film isn't made so, and its structure may differ.", "known_errors": "Such a form is almost never the stable one, and many sites have none. Of about 2,100, 99% lay over the mean of the two neighbouring charges in HSE06, and a neutral H atom by 1.7 to 3.2 eV. In eight small radicals in r²SCAN, each element's largest principal values were on average within 3% of those of PySCF with all electrons. In another, whose spin lies in a p orbital of O, r²SCAN's isotropic part there was 50% too large, and HSE06's 4%. At a Zn with spin in its d shell, the core's term that is left out can exceed the isotropic coupling. In six defects' cells in r²SCAN, four k-points moved the largest isotropic coupling by at most 3%, though in three the gap closed, so a larger cell, which wasn't tried, might not hold the electron so. LAK's and HSE06's values are at r²SCAN's structure, and would differ at their own. No second code has repeated a film.", "lab_check": "Against the largest principal values at ten nuclei, of interstitial Zn in ZnSe, H in CaF₂, muonium in MgO and the radicals ZnH, GaO and InO, HSE06's median miss was 5%, with eight within 30%, which passes our bars of 15% and three quarters. r²SCAN's was 5%, and LAK's 6%. But the only Ga and In among them, in GaO and InO, were 46 and 68% too small in HSE06, 30 and 44% in r²SCAN, and 10 and 12% in LAK. We found no measured coupling of a vacancy, or in a film.", "series": "Hyperfine couplings: oxygen vacancies in amorphous Ga₂O₃", "cell": {"name": "cell 1, site 178, from a later search", "atoms_with_no_defect": "Ga72 O108", "side_Å": 12.95, "film's_density_g/cm³": 5.26}, "charge": "+1", "metals_about_the_vacant_site_in_the_perfect_film": "Ga3", "atoms_within_4_Å_of_the_defect_or_described_below,_by_their_numbers_in_this_cell,_xyz_in_Å": "the vacant site: 0.00 0.00 0.00; Ga 6: 1.03 -1.19 -0.66; Ga 58: 0.97 0.30 1.72; O 141: 1.90 0.83 -1.31; O 94: 2.08 -1.06 1.05; O 157: -0.09 -2.70 -0.06; O 116: 1.23 2.12 1.23; O 137: 0.37 -0.95 -2.57; O 177: -0.76 0.81 2.56; Ga 17: 1.24 2.44 -0.66; O 173: -0.63 2.73 -0.75; O 140: -2.82 1.11 0.36; Ga 31: -2.14 1.81 -1.24; O 170: -2.46 0.27 -2.17; Ga 40: -2.17 1.79 1.97; Ga 0: 1.79 0.25 -3.04; O 95: 2.13 -2.64 -1.23; O 136: -3.04 -2.21 -0.08; O 114: 1.52 0.14 3.53; Ga 5: -3.59 -0.89 -1.20; Ga 39: -1.65 -3.57 0.28; Ga 26: 3.66 -1.86 1.76; Ga 21: 1.09 3.65 2.32", "about_this_form": ["In r²SCAN this form's highest filled level lies over the conduction edge or within 0.6 eV of it, so in a larger cell the band may take its electrons."], "electrons": "one more than O²⁻, OH⁻, H⁻ and H₂ need", "spin's_spread": {"r²SCAN": 0.053, "LAK": 0.052, "HSE06": 0.043}, "atom_with_the_most_spin_in_its_sphere": {"r²SCAN": "Ga 6", "LAK": "Ga 6", "HSE06": "Ga 6"}, "nuclei,_which_are_any_H_and_the_atoms_with_the_most_spin_or_contact_density": [{"nucleus": "⁶⁹Ga of atom 6", "neighbours": "O at 1.91, 1.98, 2.01, 2.03 and 2.29 Å; nearest metal Ga at 2.81 Å", "from_the_defect_Å": 1.71, "in_the_perfect_film": "O at 1.85, 1.88, 1.90, 2.00 and 2.02 Å; nearest metal Ga at 2.77 Å", "moved_from_there_Å": 0.25, "spin_in_s,_p_and_d": {"r²SCAN": "0.084 0.050 0.007", "LAK": "0.083 0.048 0.006", "HSE06": "0.092 0.053 0.008"}, "isotropic_coupling_MHz": {"r²SCAN": 1680, "LAK": 1672, "HSE06": 1797}, "principal_values_MHz": {"r²SCAN": [1645, 1646, 1748], "LAK": [1634, 1636, 1747], "HSE06": [1760, 1761, 1869]}}, {"nucleus": "⁶⁹Ga of atom 58", "neighbours": "O at 1.88, 1.90, 1.90 and 1.99 Å; nearest metal Ga at 2.76 Å", "from_the_defect_Å": 2.0, "in_the_perfect_film": "O at 1.89, 1.92, 1.93, 1.94 and 2.02 Å; nearest metal Ga at 2.79 Å", "moved_from_there_Å": 0.13, "spin_in_s,_p_and_d": {"r²SCAN": "0.057 0.039 0.011", "LAK": "0.056 0.037 0.011", "HSE06": "0.060 0.041 0.013"}, "isotropic_coupling_MHz": {"r²SCAN": 1137, "LAK": 1120, "HSE06": 1166}, "principal_values_MHz": {"r²SCAN": [1107, 1111, 1194], "LAK": [1087, 1090, 1183], "HSE06": [1134, 1139, 1226]}}, {"nucleus": "¹⁷O of atom 94", "neighbours_(and_how_many_O_each_metal_has)": "Ga at 1.88 Å (4 O), Ga at 1.91 Å (5 O), Ga at 2.01 Å (5 O)", "from_the_defect_Å": 2.56, "in_the_perfect_film": "Ga at 1.90 Å (5 O), Ga at 1.93 Å (5 O), Ga at 2.00 Å (5 O)", "moved_from_there_Å": 0.05, "spin_in_s,_p_and_d": {"r²SCAN": "0.021 0.051 0.000", "LAK": "0.021 0.055 0.000", "HSE06": "0.023 0.051 0.000"}, "isotropic_coupling_MHz": {"r²SCAN": -202, "LAK": -197, "HSE06": -215}, "principal_values_MHz": {"r²SCAN": [-190, -191, -223], "LAK": [-187, -188, -218], "HSE06": [-203, -205, -238]}}, {"nucleus": "¹⁷O of atom 141", "neighbours_(and_how_many_O_each_metal_has)": "Ga at 1.82 Å (4 O), Ga at 1.86 Å (5 O), Ga at 2.29 Å (5 O)", "from_the_defect_Å": 2.46, "in_the_perfect_film": "Ga at 1.86 Å (4 O), Ga at 1.89 Å (4 O), Ga at 2.00 Å (5 O)", "moved_from_there_Å": 0.84, "spin_in_s,_p_and_d": {"r²SCAN": "0.008 0.037 0.000", "LAK": "0.008 0.038 0.000", "HSE06": "0.008 0.036 0.000"}, "isotropic_coupling_MHz": {"r²SCAN": -72.8, "LAK": -73.4, "HSE06": -75.0}, "principal_values_MHz": {"r²SCAN": [-65.3, -65.5, -87.7], "LAK": [-65.9, -66.4, -87.8], "HSE06": [-67.2, -67.4, -90.3]}}, {"nucleus": "⁶⁹Ga of atom 26", "neighbours": "O at 1.91, 1.92, 1.94, 2.04 and 2.10 Å; nearest metal Ga at 2.98 Å", "from_the_defect_Å": 4.47, "in_the_perfect_film": "O at 1.90, 1.96, 1.97, 2.00 and 2.07 Å; nearest metal Ga at 3.00 Å", "moved_from_there_Å": 0.04, "spin_in_s,_p_and_d": {"r²SCAN": "0.025 0.014 0.001", "LAK": "0.023 0.014 0.001", "HSE06": "0.024 0.015 0.002"}, "isotropic_coupling_MHz": {"r²SCAN": 490, "LAK": 452, "HSE06": 459}, "principal_values_MHz": {"r²SCAN": [481, 481, 508], "LAK": [442, 442, 470], "HSE06": [450, 450, 479]}}, {"nucleus": "⁶⁹Ga of atom 21", "neighbours": "O at 1.86, 1.87, 1.88 and 1.88 Å; nearest metal Ga at 3.18 Å", "from_the_defect_Å": 4.46, "in_the_perfect_film": "O at 1.86, 1.86, 1.87 and 1.90 Å; nearest metal Ga at 3.20 Å", "moved_from_there_Å": 0.15, "spin_in_s,_p_and_d": {"r²SCAN": "0.006 0.002 0.000", "LAK": "0.006 0.002 0.000", "HSE06": "0.006 0.002 0.000"}, "isotropic_coupling_MHz": {"r²SCAN": 131, "LAK": 116, "HSE06": 112}, "principal_values_MHz": {"r²SCAN": [129, 129, 134], "LAK": [114, 114, 119], "HSE06": [110, 111, 116]}}], "ESR_pattern's_standard_deviation_mT": {"whole": {"r²SCAN": 83.9, "LAK": 82.8, "HSE06": 87.8}, "without_the_nucleus_that_adds_most": {"r²SCAN": 50.3, "LAK": 48.9, "HSE06": 50.6}}, "run_times": ["r²SCAN single point with spin, and hyperfine couplings, in VASP (179 atoms): 1,397 s on 16 vCPUs (Intel Xeon).", "LAK single point with spin, and hyperfine couplings, in VASP (179 atoms): 1,824 s on 16 vCPUs (AMD EPYC).", "HSE06 single point with spin, and hyperfine couplings, in VASP (179 atoms): 4,671 s on 32 vCPUs (Intel Xeon)."]}